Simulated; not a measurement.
{"formula": "Ba2V4Te3O18", "space_group": "C2/c", "property": "the gap and the moments in HISS, a hybrid with two range separations", "method": {"name": "a middle-range hybrid, starting from the crystal as relaxed in r²SCAN", "program": "dft", "run_in": "HISS", "in_general": "HISS has exact exchange only at middle range (Lucero et al., 2012). Spin–orbit coupling and zero-point motion are left out. Allowing for those, in our tests it usually beat HSE06 in main-group semiconductors above 1.5 eV (tetrahedral ones mostly within 0.3), copper and silver halides, and wide-gap ionic crystals, though there it stays too narrow. Narrower gaps were too wide, and transition-metal oxides' by up to 3 eV. The DFT code gives the levels and the moments, and our own scripts find the band edges among them.", "caveats": ["The authors of HISS fitted its three parameters partly to the band gaps of a small set of solids, and this crystal may have been among them."]}, "notes": ["The DFT code calculated the crystal as relaxed in r²SCAN, with no atom moved, in HISS, which has exact exchange only at middle range, on PBE: at most 36%, where two electrons are 0.8 Å apart, and none where they meet or are far apart."], "values": {"band_gap_by_HISS_in_eV": 4.74, "excess_of_the_least_direct_gap_over_the_band_gap_by_HISS_in_eV": 0.04}, "structure": {"cell": {"a": 19.897, "b": 5.672, "c": 14.824, "beta": 99.09}, "sites": [["Ba", "8f", 0.1648, 0.0761, 0.2937], ["V", "8f", 0.0169, 0.1014, 0.101], ["V", "8f", 0.2264, 0.0269, 0.0881], ["Te", "4e", 0, 0.635, 0.25], ["Te", "8f", 0.1102, 0.3965, 0.9681], ["O", "8f", 0.0264, 0.1814, 0.9822], ["O", "8f", 0.0442, 0.1438, 0.6848], ["O", "8f", 0.054, 0.2205, 0.3764], ["O", "8f", 0.0793, 0.278, 0.1483], ["O", "8f", 0.0909, 0.3157, 0.843], ["O", "8f", 0.167, 0.1209, 0.9872], ["O", "8f", 0.1962, 0.1863, 0.6443], ["O", "8f", 0.1942, 0.4258, 0.4359], ["O", "8f", 0.2371, 0.252, 0.1593]], "relaxed_in": "r²SCAN", "starting_structure": "a measured one from the Crystallography Open Database"}, "notes_on_the_results": {"notes": ["Band gap (HISS): 4.74 eV, indirect, from the zone-boundary point k = (0.5, 0.5, 0) to a point near k = (0, 0.14, 0). The least direct gap is 4.79 eV, at the zone-boundary point k = (0.5, 0.5, 0). r²SCAN's own gap is 3.20 eV, and its least direct gap is 3.23 eV. Here k is in the reciprocal axes of the conventional cell."]}, "run_times": {"this_calculation": ["HISS single point with band energies (54 atoms, 10 k-points, bands at 5 k-points): 6.9 min on 32 vCPUs (AMD EPYC)."]}}